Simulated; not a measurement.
{"formula": "CuVP2S6", "space_group": "P1", "property": "relaxed structure and formation energy", "method": {"name": "r²SCAN+rVV10", "program": "dft", "known_error": "On layered crystals in our tests, it missed measured formation enthalpies by 0.08 eV per atom and volumes by 1.9% on average. Its competing phases and elements may have used any of our builds. Put on one zero, their energies agreed within 0.13 meV per atom in nine of ten, but about one magnetic run in fifty ended in another state."}, "notes": ["A learned potential took the relaxation's first steps, and DFT finished it. No distortion of lower symmetry was looked for, except any that an order of spins or orbitals brings, so the crystal may be unstable against one.", "The hull is built from a list of measured and predicted phases of these elements, in the same method. Most of those were relaxed by a learned potential and then loosely by DFT, which in a few left the potential's cell as it was.", "In our tests the cohesive energies of 22 transition metals missed by 0.4 eV per atom on average, and a compound carries its elements' errors in proportion.", "A label such as P1 counts that element's sites, in the structure's order.", "Our list of phases has no other structure of this formula, so none was compared.", "Without a U, the gap in r²SCAN+rVV10 of a compound with moments on an open d shell can be several times too narrow.", "r²SCAN+rVV10 can choose the wrong magnetic order, or give one to a crystal that really has none."], "caution": "Some of these results are doubtful; see the notes after them.", "values": {"formation_energy_eV_per_atom": -0.531, "energy_above_hull_meV_per_atom": 18, "cohesive_energy_eV_per_atom": 3.99, "band_gap_eV": 0.59, "gap_is_direct": false, "least_direct_gap_eV": 0.7, "density_g_per_cm3": 3.07, "volume_Å3_per_atom": 19.92, "magnetic_order": "ferromagnetic", "kind_of_order_is_decided_in_this_method": false, "net_moment_μB_per_formula_unit": 2.0, "dimensions_of_bonding": 2, "is_polar": true, "nearest_neighbours_Å": {"P–S": 2.01, "Cu–S": 2.2, "V–S": 2.34}, "neighbours": {"Cu": "3 S (1 at 2.20, 1 at 2.21 and 1 at 2.22 Å) [CuS₃ trigonal plane]", "V": "6 S at 2.34 to 2.59 Å [VS₆ octahedron, uneven bonds, angles 76 to 108°]", "P1 and P2": "3 S at 2.01 to 2.07 Å and 1 P at 2.18 Å", "S1, S3 and S5": "1 P at 2.01 to 2.06 Å and 1 V at 2.34 to 2.48 Å (P–S–V 104 to 111°)", "S2, S4 and S6": "1 P at 2.04 to 2.07 Å, 1 Cu at 2.20 to 2.22 Å and 1 V at 2.46 to 2.59 Å"}, "shortest_distances_of_other_pairs_Å": {"Cu–V": 3.56}, "lowest_mixture_of_other_formulas": [{"formula": "CuPS3", "space_group": "P4_2/mnm", "share_of_atoms": 0.5, "formation_energy_eV_per_atom": -0.304, "structure_is_from": "the Materials Project"}, {"formula": "VPS3", "space_group": "C2/m", "share_of_atoms": 0.5, "formation_energy_eV_per_atom": -0.792, "structure_is_from": "the Materials Project"}], "energy_above_that_mixture_meV_per_atom": 18}, "structure": {"cell": {"a": 5.961, "b": 6.019, "c": 6.731, "alpha": 81.67, "beta": 73.09, "gamma": 59.56}, "sites": [["Cu", "1a", 0, 0, 0], ["V", "1a", 0.7071, 0.6831, 0.7711], ["P", "1a", 0.3437, 0.3401, 0.9496], ["P", "1a", 0.4522, 0.3355, 0.6113], ["S", "1a", 0.131, 0.3606, 0.5449], ["S", "1a", 0.3557, 0.9927, 0.0442], ["S", "1a", 0.5016, 0.6548, 0.5343], ["S", "1a", 0.6243, 0.3767, 0.0374], ["S", "1a", 0.7949, 0.9993, 0.5304], ["S", "1a", 0.9648, 0.6477, 0.0346]], "relaxed_in": "r²SCAN+rVV10", "before_relaxation": {"source": "a calculated one from the Materials Project", "space_group": "P1", "cell": {"a": 5.994, "b": 6.014, "c": 7.166, "alpha": 82.58, "beta": 73.97, "gamma": 60.73}, "sites": [["Cu", "1a", 0, 0, 0], ["V", "1a", 0.7554, 0.6825, 0.7846], ["P", "1a", 0.3572, 0.3288, 0.9528], ["P", "1a", 0.4576, 0.335, 0.6339], ["S", "1a", 0.1421, 0.3657, 0.5589], ["S", "1a", 0.3656, 0.9852, 0.0387], ["S", "1a", 0.5179, 0.642, 0.5686], ["S", "1a", 0.6352, 0.3769, 0.0338], ["S", "1a", 0.7924, 0.987, 0.5557], ["S", "1a", 0.9793, 0.6359, 0.0389]]}}, "notes_on_the_results": {"notes": ["Through its 3 S, Cu shares corners with 3 V and 3 P. Through its 6 S, V shares corners with 3 Cu and 6 P. Through its 3 S, P1 shares corners with 3 Cu and 3 V. Through its 3 S, P2 shares corners with 3 V.", "The strongest bonds, judged by their lengths, form layers, and the shortest contact between those is Cu–S at 3.42 Å.", "The formation energy is relative to fcc Cu, bcc V, black P (measured enthalpies usually start from red P or else from white P, which lies higher) and orthorhombic S₈.", "The magnetic order is undecided, since the lowest states are too close to rank with confidence.", "The gap depends on the order: in r²SCAN+rVV10 and on the same k-points, another state, with opposed spins and no net moment, has a gap that is 0.08 eV wider.", "The band gap is indirect, from a point near k = (0.14, 0.25, −0.41) to the zone-boundary point k = (0.5, 0, 0). Both edges of the gap belong to the majority spin. The least direct gap within one spin lies at a point near k = (0.17, 0.33, −0.35). Here k is in the reciprocal axes of the conventional cell."]}, "run_times": {"relaxation_and_ground_state": ["The learned potential PET-OMat, first guess at the structure, which DFT may not use (10 atoms): 12 s on 4 vCPUs (AMD EPYC).", "r²SCAN+rVV10 single point, 18 runs (spin-polarised): from 11 s (10 atoms, 100 k-points, light settings) to 69 s (40 atoms, 36 k-points, light settings) on 16 vCPUs (AMD EPYC), summing to 6.7 min.", "r²SCAN+rVV10 single point (10 atoms, 100 k-points, light settings): 18 s on 4 vCPUs (AMD EPYC).", "r²SCAN+rVV10 relaxation, 6 runs (spin-polarised): from 13 s (10 atoms, 100 k-points, 2 steps) to 3.7 min (40 atoms, 64 k-points, 5 steps) on 16 vCPUs (AMD EPYC), summing to 6.9 min.", "r²SCAN+rVV10 single point with band energies, 3 runs (10 atoms, 256 k-points, spin-polarised): from 34 s (bands at 52 k-points) to 72 s (bands at 367 k-points) on 16 vCPUs (AMD EPYC), summing to 2.3 min.", "Together these used 4.3 vCPU-hours."]}}